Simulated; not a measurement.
{"formula": "Ca3AgAu2", "space_group": "Cmmm", "property": "relaxed structure and formation energy", "method": {"name": "r²SCAN", "program": "dft", "known_error": "On alloys and other crystals with few anions or none in our tests, it missed measured formation enthalpies by 0.05 eV per atom and volumes by 1.5% on average. Its competing phases and elements may have used any of our builds. Put on one zero, their energies agreed within 0.13 meV per atom in nine of ten, but about one magnetic run in fifty ended in another state."}, "notes": ["A learned potential took the relaxation's first steps, and DFT finished it. No distortion of lower symmetry was looked for, except any that an order of spins or orbitals brings, so the crystal may be unstable against one.", "The values with spin–orbit coupling rest on a further run, with no atom moved. All the others leave it out.", "The hull is built from a list of measured and predicted phases of these elements, in the same method. Most of those were relaxed by a learned potential and then loosely by DFT, which in a few left the potential's cell as it was.", "In our tests the cohesive energies of 22 transition metals missed by 0.4 eV per atom on average, and a compound carries its elements' errors in proportion.", "The states at the Fermi level are averaged over about 0.1 eV.", "A label such as Ca1 counts that element's sites, in the structure's order.", "The formation energy is relative to fcc Ca, fcc Ag and fcc Au.", "Our list of phases has no other structure of this formula, so none was compared."], "values": {"formation_energy_eV_per_atom": -0.641, "energy_above_hull_meV_per_atom": 34, "cohesive_energy_eV_per_atom": 3.3, "band_gap_eV": 0.0, "states_at_fermi_level_per_eV_per_atom": 0.72, "unenhanced_sommerfeld_coefficient_mJ_per_K2_per_mol_of_atoms": 1.71, "density_g_per_cm3": 7.19, "volume_Å3_per_atom": 23.95, "magnetic_order": "none", "formation_energy_with_spin_orbit_eV_per_atom": -0.648, "band_gap_with_spin_orbit_eV": 0.0, "states_at_fermi_level_with_spin_orbit_per_eV_per_atom": 0.6, "dimensions_of_bonding": 3, "is_polar": false, "nearest_neighbours_Å": {"Ca–Au": 3.08, "Ca–Ag": 3.14}, "neighbours": {"Ca1": "4 Au at 3.08 Å, 4 Ag at 3.14 Å and 6 Ca (2 at 3.62 and 4 at 3.69 Å)", "Ca2": "6 Au (4 at 3.15 and 2 at 3.16 Å), 2 Ag at 3.21 Å and 6 Ca (2 at 3.53, 2 at 3.62 and 2 at 3.69 Å)", "Ag": "8 Ca (4 at 3.14 and 4 at 3.21 Å), 4 Au at 3.58 Å and 2 Ag at 3.62 Å", "Au": "8 Ca (2 at 3.08, 4 at 3.15 and 2 at 3.16 Å) and 2 Ag at 3.58 Å"}, "shortest_distances_of_other_pairs_Å": {"Au–Au": 3.62}, "lowest_mixture_of_other_formulas": [{"formula": "Ca2AgAu", "space_group": "Pmc2_1", "share_of_atoms": 0.667, "formation_energy_eV_per_atom": -0.586, "structure_is_from": "OQMD"}, {"formula": "CaAu", "space_group": "P2_1/m", "share_of_atoms": 0.333, "formation_energy_eV_per_atom": -0.853, "structure_is_by_analogy": true}], "energy_above_that_mixture_meV_per_atom": 34}, "structure": {"cell": {"a": 5.136, "b": 15.45, "c": 3.622}, "sites": [["Ca", "2a", 0, 0, 0], ["Ca", "4i", 0, 0.3286, 0], ["Ag", "2c", 0.5, 0, 0.5], ["Au", "4j", 0, 0.1612, 0.5]], "relaxed_in": "r²SCAN", "before_relaxation": {"source": "a calculated one from the Alexandria database", "space_group": "Cmmm", "cell": {"a": 5.151, "b": 15.43, "c": 3.702}, "sites": [["Ca", "2a", 0, 0, 0], ["Ca", "4i", 0, 0.3292, 0], ["Ag", "2c", 0.5, 0, 0.5], ["Au", "4j", 0, 0.1619, 0.5]]}}, "notes_on_the_results": {"notes": ["The relaxed crystal is itself among the listed phases, one from Alexandria.", "No lower state came from starting with parallel or opposed spins."]}, "run_times": {"relaxation_and_ground_state": ["The learned potential PET-MAD, first guess at the structure, which DFT may not use (6 atoms): 21 s on 4 vCPUs (AMD EPYC).", "r²SCAN single point, 12 runs: from 6 s (6 atoms, 240 k-points, light settings) to 29 s (12 atoms, 128 k-points, spin-polarised, light settings) on 4 vCPUs (AMD EPYC), summing to 3.1 min.", "r²SCAN single point (12 atoms, 144 k-points, spin-polarised, light settings): 10 s on 16 vCPUs (AMD EPYC).", "r²SCAN relaxation (6 atoms, 280 k-points, 4 steps): 16 s on 4 vCPUs (AMD EPYC).", "r²SCAN single point with band energies (6 atoms, 320 k-points, bands at 254 k-points): 5 s on 16 vCPUs (AMD EPYC).", "r²SCAN single point with density of states (6 atoms, 140 k-points, 1,120-point k-mesh for the density of states): 22 s on 4 vCPUs (AMD EPYC).", "r²SCAN+SOC single point with density of states (6 atoms, 140 k-points, 1,120-point k-mesh for the density of states): 24 s on 16 vCPUs (AMD EPYC).", "Together these used 27 vCPU-minutes."]}}